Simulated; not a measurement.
{"formula": "VRh2Pt", "space_group": "Ama2", "property": "relaxed structure and formation energy", "method": {"name": "r²SCAN", "program": "dft", "known_error": "On alloys and other crystals with few anions or none in our tests, it missed measured formation enthalpies by 0.05 eV per atom and volumes by 1.5% on average. Its competing phases and elements may have used any of our builds. Put on one zero, their energies agreed within 0.13 meV per atom in nine of ten, but about one magnetic run in fifty ended in another state."}, "notes": ["A learned potential took the relaxation's first steps, and DFT finished it. No distortion of lower symmetry was looked for, except any that an order of spins or orbitals brings, so the crystal may be unstable against one.", "The values with spin–orbit coupling rest on a further run, with no atom moved. All the others leave it out.", "The hull is built from a list of measured and predicted phases of these elements, in the same method. Most of those were relaxed by a learned potential and then loosely by DFT, which in a few left the potential's cell as it was.", "In our tests the cohesive energies of 22 transition metals missed by 0.4 eV per atom on average, and a compound carries its elements' errors in proportion.", "The states at the Fermi level are averaged over about 0.1 eV.", "A label such as Rh1 counts that element's sites, in the structure's order.", "The formation energy is relative to bcc V, fcc Rh and fcc Pt.", "Our list of phases has no other structure of this formula, so none was compared."], "values": {"formation_energy_eV_per_atom": -0.466, "energy_above_hull_meV_per_atom": 1, "cohesive_energy_eV_per_atom": 5.77, "band_gap_eV": 0.0, "states_at_fermi_level_per_eV_per_atom": 0.78, "unenhanced_sommerfeld_coefficient_mJ_per_K2_per_mol_of_atoms": 1.83, "density_g_per_cm3": 13.6, "volume_Å3_per_atom": 13.79, "magnetic_order": "none", "formation_energy_with_spin_orbit_eV_per_atom": -0.465, "band_gap_with_spin_orbit_eV": 0.0, "states_at_fermi_level_with_spin_orbit_per_eV_per_atom": 0.78, "dimensions_of_bonding": 3, "is_polar": true, "nearest_neighbours_Å": {"V–Rh": 2.65, "V–Pt": 2.67}, "neighbours": {"V": "8 Rh at 2.65 to 2.76 Å and 4 Pt (2 at 2.67, 1 at 2.68 and 1 at 2.76 Å) [anticuboctahedron]", "Rh1": "4 V (2 at 2.65, 1 at 2.66 and 1 at 2.76 Å), 4 Rh (2 at 2.66 and 2 at 2.72 Å) and 4 Pt (1 at 2.67, 2 at 2.68 and 1 at 2.77 Å) [anticuboctahedron]", "Rh2": "4 V (2 at 2.66 and 2 at 2.72 Å), 6 Rh (4 at 2.66 and 2 at 2.72 Å) and 2 Pt at 2.69 and 2.73 Å [anticuboctahedron]", "Pt": "4 V (2 at 2.67, 1 at 2.68 and 1 at 2.76 Å), 6 Rh at 2.67 to 2.77 Å and 2 Pt at 2.70 Å [anticuboctahedron]"}, "shortest_distances_of_other_pairs_Å": {"V–V": 3.79}, "lowest_mixture_of_other_formulas": [{"formula": "V2Rh5Pt", "space_group": "Amm2", "share_of_atoms": 0.8, "formation_energy_eV_per_atom": -0.453, "structure_is_from": "OQMD"}, {"formula": "VPt3", "space_group": "Pm-3m", "share_of_atoms": 0.2, "formation_energy_eV_per_atom": -0.524, "structure_is_from": "the Materials Project"}], "energy_above_that_mixture_meV_per_atom": 1}, "structure": {"cell": {"a": 4.315, "b": 9.432, "c": 5.423}, "sites": [["V", "4b", 0.25, 0.1685, 0], ["Rh", "4b", 0.25, 0.1681, 0.4913], ["Rh", "4b", 0.25, 0.4171, 0.7444], ["Pt", "4b", 0.25, 0.4143, 0.248]], "relaxed_in": "r²SCAN", "before_relaxation": {"source": "a calculated one from the Open Quantum Materials Database", "space_group": "Ama2", "cell": {"a": 4.334, "b": 9.464, "c": 5.448}, "sites": [["V", "4b", 0.25, 0.1679, 0], ["Rh", "4b", 0.25, 0.1685, 0.4919], ["Rh", "4b", 0.25, 0.4172, 0.7449], ["Pt", "4b", 0.25, 0.414, 0.2488]]}}, "notes_on_the_results": {"notes": ["The relaxed crystal is itself among the listed phases, one from OQMD.", "No lower state came from starting with parallel or opposed spins."]}, "run_times": {"relaxation_and_ground_state": ["The learned potential PET-OMat, first guess at the structure, which DFT may not use (8 atoms): 10 s on 4 vCPUs (AMD EPYC).", "r²SCAN single point, 7 runs (8 atoms): from 26 s (420 k-points, light settings) to 71 s (420 k-points, spin-polarised, light settings) on 4 vCPUs (Intel Xeon), summing to 5.4 min.", "r²SCAN single point, 4 runs (spin-polarised, light settings): from 10 s to 24 s (both of those: 8 atoms, 420 k-points) on 16 vCPUs, summing to 64 s.", "r²SCAN relaxation, 2 runs (8 atoms): 16 s (320 k-points, 6 steps) and 26 s (864 k-points, 3 steps) on 16 vCPUs (Intel Xeon).", "r²SCAN single point with band energies (8 atoms, 420 k-points, bands at 317 k-points): 21 s on 16 vCPUs (AMD EPYC).", "r²SCAN single point with density of states (8 atoms, 189 k-points, 1,512-point k-mesh for the density of states): 60 s on 4 vCPUs (Intel Xeon).", "r²SCAN+SOC single point with density of states (8 atoms, 189 k-points, 1,512-point k-mesh for the density of states): 48 s on 16 vCPUs (Intel Xeon).", "Together these used 73 vCPU-minutes."]}}